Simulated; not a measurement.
{"formula": "NaCaLaCl6", "space_group": "P-31c", "property": "band gap", "method": {"name": "HSE06, without phonons or spin–orbit coupling, but for the values that name the coupling", "program": "dft"}, "structure": {"cell": {"a": 7.081, "c": 11.851}, "sites": [["Na", "2b", 0, 0, 0], ["Ca", "2c", "1/3", "2/3", 0.25], ["La", "2d", "2/3", "1/3", 0.25], ["Cl", "12i", 0.0076, 0.346, 0.1251]], "relaxed_in": "r²SCAN+rVV10", "starting_structure": "a calculated one from the Alexandria database"}, "values": {"band_gap_eV": 6.16, "gap_type": "indirect", "valence_top_at": "Γ", "conduction_bottom_at": "M", "least_direct_gap_eV": 6.31, "least_direct_gap_at": "M", "band_gap_with_spin_orbit_eV": 6.09}, "ground_state": {"method": "r²SCAN+rVV10", "program": "dft", "energy_above_hull_meV_per_atom": 74, "band_gap_eV": 4.97, "magnetic_order": "none"}, "notes_on_the_results": {"notes": ["The gap with spin–orbit coupling is HSE06's, less the 0.07 eV that the coupling takes from the gap in r²SCAN on this structure."], "on_the_method": {"known_error": "In our tests on 19 halides to which it gave over 6 eV, HSE06 was 2 eV narrower than the measured gap on average."}}, "run_times": {"this_property": ["HSE06 single point with band energies (18 atoms, 12 k-points, bands at 3 k-points): 34 s on 16 vCPUs (Intel Xeon).", "r²SCAN single point, 2 runs (18 atoms): 13 s (32 k-points) and 28 s (81 k-points) on 4 vCPUs (Intel Xeon).", "r²SCAN single point with band energies (18 atoms, 32 k-points, bands at 25 k-points): 8 s on 16 vCPUs (AMD EPYC).", "r²SCAN single point with band energies (18 atoms, 32 k-points, bands at 9 k-points): 17 s on 4 vCPUs (Intel Xeon).", "r²SCAN+SOC single point with band energies (18 atoms, 32 k-points, with a search for the band edges over many further k-points): 20 s on 16 vCPUs (AMD EPYC).", "Together these used 20 vCPU-minutes.", "Of these, the runs added for a study of the band edges with spin–orbit coupling (methods run: r²SCAN, r²SCAN+SOC) used 11 vCPU-minutes.", "A calculation may also rest on runs that weren't added for it."]}}